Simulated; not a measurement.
{"formula": "BaMo(BO3)2", "space_group": "P-1", "property": "electronic permittivity and Born charges", "method": {"name": "HSE06 perturbation theory, with the ions held, on the structure from r²SCAN+U (U = 2.7 eV on Mo), in its magnetic order", "program": "dft", "known_error": "In our tests of HSE06 on 15 magnetic insulators, beside four in which it gave no value or didn't finish, the electronic permittivity was typically 6% from the measured one, and no crystal's mean error was much over 10%, except in two compounds of Eu, whose values were 20 and 51% too high, but no tested crystal had a moment on a 4d or 5d metal."}, "notes": ["The indices and the reflectance, at normal incidence, hold well below the gap and above the vibrations, and the polarisability is by Clausius and Mossotti's relation. A single permittivity is a mean over directions, and the single index and the reflectance follow from the mean electronic permittivity. The principal indices are listed lowest first, and the birefringence is their spread.", "Tensors have x along a and y in the plane of a and b, and a Born tensor is that of the atom at its site's listed position, with a row for each direction of the field. An element's sites are numbered in the structure's order.", "The structure's stability wasn't tested in HSE06.", "The remaining notes are on the crystal's structure and ground state.", "The gap in r²SCAN+U may be too narrow, but a U on Mo or W can also open a gap in a crystal that is really a metal.", "r²SCAN+U can choose the wrong magnetic order, or give one to a crystal that really has none.", "With a U, an order of the d orbitals can distort a crystal far more than it really does."], "values": {"electronic_permittivity": 3.5, "refractive_index": 1.87, "principal_refractive_indices": [1.733, 1.907, 1.962], "birefringence": 0.228, "reflectance_below_the_gap": 0.092, "electronic_polarisability_Å3_per_formula_unit": 13.8, "electronic_permittivity_tensor": [[3.84, 0.02, -0.06], [0.02, 3.62, -0.11], [-0.06, -0.11, 3.03]], "born_charges_e": [{"site": "Ba", "mean": 2.81, "tensor": [[2.69, -0.09, -0.05], [0.02, 2.57, -0.11], [0, -0.01, 3.18]]}, {"site": "Mo", "mean": 4.95, "tensor": [[5.76, -0.45, -0.16], [0.34, 5.09, -0.54], [-0.31, -0.47, 3.99]]}, {"site": "B", "mean": 2.57, "tensor": [[3.64, 0.34, 0.06], [-0.37, 3.51, -0.12], [-0.01, -0.23, 0.57]]}, {"site": "O1", "mean": -2.19, "tensor": [[-3.09, -0.94, 0.88], [-0.82, -2.06, 0.24], [0.69, 0.11, -1.41]]}, {"site": "O2", "mean": -2.21, "tensor": [[-3.18, 0.9, -0.54], [0.82, -2.04, 0.72], [-0.25, 0.64, -1.4]]}, {"site": "O3", "mean": -2.06, "tensor": [[-1.59, -0.02, -0.3], [0.18, -3.24, -0.51], [-0.27, -0.28, -1.35]]}]}, "structure": {"cell": {"a": 5.026, "b": 5.113, "c": 6.322, "alpha": 91.62, "beta": 111.6, "gamma": 119.34}, "sites": [["Ba", "1a", 0, 0, 0], ["Mo", "1g", 0, 0.5, 0.5], ["B", "2i", 0.462, 0.2264, 0.6999], ["O", "2i", 0.2284, 0.5505, 0.2912], ["O", "2i", 0.2457, 0.3155, 0.7012], ["O", "2i", 0.3977, 0.9395, 0.7209]], "relaxed_in": "r²SCAN+U (U = 2.7 eV on Mo)", "starting_structure": "a calculated one from the Alexandria database"}, "ground_state": {"method": "r²SCAN+U", "program": "dft", "energy_above_hull_meV_per_atom": 29, "magnetic_order": "antiferromagnetic"}, "notes_on_the_results": {"notes": ["The remaining notes are on the crystal's structure and ground state.", "The crystal's relaxation began in space group R-3 with 10 atoms in the primitive cell, and didn't keep that symmetry."]}, "run_times": {"this_property": ["HSE06 single point (20 atoms, 18 k-points, spin-polarised): 95 s on 16 vCPUs (AMD EPYC).", "HSE06 DFPT permittivity and Born charges with their ground state (20 atoms, 18 k-points, further k-points of its own for the field's response, spin-polarised): 6.1 min on 32 vCPUs (Intel Xeon).", "Together these used 3.7 vCPU-hours."]}}